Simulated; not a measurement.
{"formula": "Na5TlF8", "space_group": "I-4", "property": "lattice thermal conductivity", "of": {"temperature_K": 300}, "method": {"name": "the phonons' Boltzmann equation with three-phonon, four-phonon and isotope scattering, and wave-like tunnelling between branches, on forces from r²SCAN", "program": "The DFT code, phono3py 4.13 and FourPhonon 1.3, with our own scripts for the force constants", "known_error": "In our tests near 300 K, some in PBEsol, crystals that were too anharmonic for this method or had imaginary modes came out at 0.3 to 4 times the measured value."}, "notes": ["The crystal is taken as perfectly ordered, and any mixing of its elements on one kind of site, as in a solid solution, would usually lower the conductivity, and greatly if their masses differ widely.", "An element's sites are numbered in the order in which the structure lists them.", "Wavevectors q are in the reciprocal axes of the conventional cell.", "The vibrations are calculated without spin–orbit coupling, which can shift them with such heavy atoms.", "The remaining notes are on the crystal's structure and ground state.", "The gap of a halide in r²SCAN is typically 25 to 35% too narrow, by our tests."], "caution": "Some of these results are doubtful; see the notes after them.", "values": {"conductivity_W_per_m_K": null}, "structure": {"cell": {"a": 6.932, "c": 6.892}, "sites": [["Na", "2a", 0, 0, 0], ["Na", "8g", 0.1086, 0.2524, 0.636], ["Tl", "2c", 0, 0.5, 0.25], ["F", "8g", 0.058, 0.3217, 0.9592], ["F", "8g", 0.0612, 0.1941, 0.3166]], "relaxed_in": "r²SCAN", "starting_structure": "a calculated one from the Alexandria database"}, "ground_state": {"method": "r²SCAN", "program": "dft", "energy_above_hull_meV_per_atom": 19, "magnetic_order": "none"}, "notes_on_the_results": {"notes": ["The conductivity isn't settled, since at 300 K the calculated widths of its phonons are on average 9.7% of their frequencies, and we trust this perturbation theory only up to 8%. The fitted force constants give no imaginary phonon.", "The solution itself came to 1.24 W/(m K), as a mean over directions. That and the figures below may be far off, and count as no values. In our tests, crystals that were too anharmonic mostly came out at 0.4 to 0.9 times their measured conductivities, but CuI at 4 times. The force constants were fitted to the forces in 100 randomly displaced supercells, with Born charges found by perturbation theory with r²SCAN.", "By direction, the solution came to 1.23 W/(m K) in the plane of a and b, and 1.27 along c.", "The heat capacity is 3.15 MJ/(m³ K). In displacements as large as classical thermal motion's, the cubic forces are 26% of the harmonic ones. The strongest bonds set that figure, which says little of a loosely held atom. Over all the modes, most of which carry little heat, the phonons' widths are on average 9.7% of their frequencies. Four-phonon collisions make 24% of the scattering of those that carry the heat.", "Half of the heat is carried by phonons below 50 cm⁻¹, and nine tenths below 249, in a spectrum that reaches 428. Half is carried by free paths of over 2.6 nm, in modes that hold 1.4% of the heat capacity. Half is carried by phonons that are faster than 1.7 km/s, and half by those that live longer than 1.3 ps. These medians follow whichever modes still carry the heat, so more scattering can raise them.", "By frequency, in steps of 50 cm⁻¹ from zero, the shares of the heat are 49, 17, 7, 6, 11, 4 and 3%, with 3% above 350. By branch, counted from the lowest at each wavevector, the first 6 carry 24, 23, 16, 1, 1 and 1%, and the other 36 together 33%.", "These are the 8 modes with the largest shares of the heat on this mesh of 686 wavevectors, each with its number of equivalent wavevectors, its frequency, speed and lifetime, and their joint share: branch 3 at q = (1/7, 0, 1/7), ×8, 40 cm⁻¹, 3.9 km/s, 2.6 ps, 3.4%; branch 3 at q = (1/7, 0, 0), ×4, 31 cm⁻¹, 4.3 km/s, 3.5 ps, 3.3%; branch 1 at q = (1/7, 0, 1/7), ×8, 19 cm⁻¹, 2.1 km/s, 7.2 ps, 2.6%; branch 2 at q = (1/7, 0, 1/7), ×8, 28 cm⁻¹, 2.7 km/s, 4.1 ps, 2.6%; branch 2 at q = (1/7, 0, 0), ×4, 15 cm⁻¹, 2.2 km/s, 11 ps, 2.6%; branch 3 at q = (0, 0, 1/7), ×2, 34 cm⁻¹, 4.8 km/s, 4.0 ps, 2.2%; branch 3 at q = (1/7, 1/7, 1/7), ×8, 47 cm⁻¹, 3.6 km/s, 1.8 ps, 1.8%; branch 1 at q = (1/7, 1/7, 1/7), ×8, 27 cm⁻¹, 2.3 km/s, 4.1 ps, 1.6%. The modes nearest Γ also stand for the longer waves that the mesh misses, so their shares, and those of the lowest frequencies, depend on the mesh. The four-phonon rates are sampled at random, so the lifetime and share of a mode that is scattered mostly that way can be far off.", "It would be 16% higher without four-phonon scattering, the same with one isotope of each element, and the same by relaxation times, which treat every collision as resisting the flow. Tunnelling between modes gives 55% of it, or 0.69 W/(m K), which is left out of the shares of the heat above. Our own correction for the longest sound waves, which phono3py's mesh samples poorly, gives 5% of the conductivity. In grains of 100 nm, whose walls scatter every phonon, it is 1.21 W/(m K), or 98% as much. That includes 0.69 W/(m K) of tunnelling, which was calculated again with the walls' scattering added to the modes' widths. Of the heat in those grains, tunnelling aside, half is carried below 54 cm⁻¹ and nine tenths below 254, and the lowest three branches carry 61%. With tunnelling, the conductivity within such a grain is 1.20 W/(m K) along a, 1.20 along b and 1.23 along c. Tunnelling isn't calculated again for the mean values without four-phonon scattering and with one isotope of each element, but is held at 0.69 W/(m K).", "By the fitted force constants, the lowest optical mode at Γ is 81 cm⁻¹, with 50% of its kinetic energy on F (26% on F2 and 23% on F1) and 46% on Na (35% on Na2 and 12% on Na1); and the lowest mode of the waves that double the cell, at q = (1/2, 1/2, 0), is 47 cm⁻¹, moving the atoms mostly along c, with 58% of its kinetic energy on Tl, 27% on F (14% on F1 and 13% on F2) and 15% on Na (14% on Na2). A mode can be low because its atoms are heavy, so these shares needn't show which atom is held most loosely.", "At 300 K its phonons are strongly damped. Heat then also shifts their frequencies, which is left out, and can change the value by a third or more.", "A separate calculation of its harmonic spectrum, by frozen waves, found no imaginary mode at its own wavevectors."]}, "run_times": {"this_property": ["Drawing of randomly displaced supercells: 2 s on 4 vCPUs (AMD EPYC).", "r²SCAN single point, 62 runs: from 7 s (42 atoms, 4 k-points) to 31 s (70 atoms, 4 k-points) on 4 vCPUs, summing to 17 min.", "r²SCAN single point, 42 runs: from 5 s to 15 s (both of those: 56 atoms, 2×2×2 k-mesh) on 16 vCPUs, summing to 5.9 min.", "r²SCAN DFPT permittivity and Born charges with their ground state (14 atoms, 4×4×4 k-mesh, further k-points of its own for the field's response): 10 s on 16 vCPUs (AMD EPYC).", "phono3py and FourPhonon, phonon Boltzmann transport with three-phonon scattering and randomly sampled four-phonon processes, after a fit of force constants to given forces (14 atoms, 686 three-phonon q-points): 4.7 min on 16 vCPUs (Intel Xeon).", "Together these used 4.0 vCPU-hours."]}}